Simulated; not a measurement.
{"film": "hydrogenated amorphous silicon carbide (SiC:H) with 42% H", "gas": "H₂", "bond": "Si–Si", "reaction": "Si–Si + H₂ → Si–H + H–Si", "method": "Plane-wave PAW DFT in VASP 6.6.1, at Γ, in fixed periodic cells with one molecule and no spin. The learned potential PET-MAD, with D3(BJ), proposed paths from each bond's roomiest sides, chose the bonds that DFT repeats, and chose the optimiser's steps. r²SCAN+rVV10 converged every minimum and saddle on its own forces at 400 eV, and relaxed down both sides of each saddle. Vibrations, and the energies that an outcome or a doubt quotes, are also at those settings. The other energies are single points at those structures, at 600 eV and with harder PAW datasets for most non-metals, in r²SCAN+rVV10, r²SCAN, rev-vdW-DF2 and PBE0-D3(BJ), of which the last three may prefer other structures. The top and the products were also tried as a triplet and with opposed spins, in r²SCAN+rVV10.", "cells": "The film is modelled by 5 periodic cells, with no surface, which were chosen from 12 for a low energy and a wide gap. Each was built from chosen groups, with no dangling bond, by Wooten, Winer and Weaire's bond switching on our own rough springs, at a chosen 1.95 g/cm³, so its chemistry is assumed, and a deposited film has more defects. The learned potential PET-MAD-S 1.6 then relaxed each, with or without a brief anneal, and kept whichever of 70 or more local disturbances lowered it, and r²SCAN+rVV10 relaxed it to zero stress. This record uses 5 of them, with their atoms relaxed again in VASP.", "atoms_in_a_cell": {"Si": 40, "C": 44, "H": 60}, "check_against_measurements": "These reactions missed our check against the literature, which is thin, and covers only H₂O and H₂ at Si–O, Ge–O, Si–Si and Si–N. With zero-point energies, r²SCAN+rVV10's lowest energies of reaction were 0.5 to 1.6 eV under four measured enthalpies, in silica, a sodium silicate and amorphous silicon, with one sign right. That mean error of 1.1 eV, or 530% of their size, misses both our first mark of 35% and the looser 0.3 eV that replaced it. Looking afterwards, we found each measured value between our lowest and typical ones, so these quickly made cells' most strained bonds are probably weaker than those that such measurements see. Only two of three measured orders were right, as H₂ came out harder to free from silicon than from its nitride. Two barriers met their mark of 25% on average, which says little: H₂'s release from silicon was 36% too high, and SiO₂'s typical barrier for H₂O matched a value that a model only extrapolates from the growth of cracks.", "known_errors": "In 14 such reactions of small molecules, all four functionals put the top too low against CCSD(T), by 0.16 to 0.23 eV on average (12 to 18%). So their agreement doesn't bound the error, and a rate may be 10³ to 10⁴ times too high at 25 °C, though tunnelling would raise the true one. Their energies of reaction were 0.03 to 0.05 eV off (4 to 8%). At 26 bonds in films, none of them a sulphide or selenide, our second DFT code agreed in r²SCAN+rVV10 to about 0.01 eV (1 to 2%). So did a 2×2×2 mesh, but for In₂O₃ and silicon's Si–Si, where it was 0.05 to 0.08 eV higher (3 to 13%). The search can miss the molecule's lowest pose near a bond, which leaves a barrier too low. The rest is by the learned potential. In a cell twice as wide, tops moved by 0.05 eV on average (3%) and products by 0.08 eV (13%), mostly down. The choice of random bonds leaves a typical value unsure by about 0.2 eV (11% of a top, and 27% of an energy of reaction), and a lowest value depends on these cells' few most strained bonds. In eight cases of silicon's compounds with no metal, a search with twice the effort moved no lowest or median top or energy of reaction by over 0.07 eV (7% of their mean size).", "definitions": "The molecule H–Y splits across one of the film's bonds M–X, to give M–Y and X–H. Here M is Si, X is Si, and Y is the molecule's other H. Energies over the free gas include the strain of making room in a cell of fixed volume, which a surface would spare, and which can outweigh the bonds' own energies in a dense film or for a large molecule. The molecule reacts alone, inside the film. A second molecule, a surface, a charge or a radical can lower the barrier greatly. Other reactions, as where H goes to an atom that isn't bonded to M, weren't searched, and may be easier or end lower. These products too may lie lower once they have moved further apart. The top is the path's highest saddle, and the barrier counts from the lowest minimum found before it, which is usually the intact molecule near the bond or bound to M. Its way through the film to that minimum isn't included, and may be the slower step. The potential also proposed other forms of the molecule and of the products near the path's two ends, and the ways between those and the path weren't followed. The energy of reaction is that of the products' lowest form found. Where the film relaxed lower once the gas was taken away, energies count from that. Rates are for one bond, by harmonic transition-state theory, with no tunnelling or back reaction. Only the molecule, M, X and X's own H vibrate, none more softly than 60 cm⁻¹. A prefactor goes with the barrier as given, and so holds the zero-point term. The rate at 1 bar is the rate once there times the chance that a molecule is there, in equilibrium with an ideal gas, and free energies have each gas at 1 bar. The film needn't last at these temperatures.", "search": "The cells have 40 such bonds, counting each from both ends. The potential searched 40 at random. At the random ones it found a saddle at 40. Those counts aren't DFT's.", "summary_eV": {"the lowest top over the free gas": {"r²SCAN+rVV10": 1.55, "r²SCAN": 1.65, "rev-vdW-DF2": 1.58, "PBE0-D3(BJ)": 1.56}, "the barrier at the bond with the lowest top": {"r²SCAN+rVV10": 1.43, "r²SCAN": 1.43, "rev-vdW-DF2": 1.44, "PBE0-D3(BJ)": 1.51}, "the lowest energy of reaction": {"r²SCAN+rVV10": -0.83, "r²SCAN": -0.74, "rev-vdW-DF2": -0.63, "PBE0-D3(BJ)": -0.82}, "a typical top over the free gas": {"r²SCAN+rVV10": 2.99, "r²SCAN": 3.09, "rev-vdW-DF2": 2.95, "PBE0-D3(BJ)": 3.02, "note": "It's over 3 bonds. A doubt at one of them: The path's stretches weren't all joined by saddles' own descents, so it may have a further hump. "}, "a typical barrier": {"r²SCAN+rVV10": 2.43, "r²SCAN": 2.44, "rev-vdW-DF2": 2.37, "PBE0-D3(BJ)": 2.54, "note": "It's over 3 bonds. At 1 of them it counts from a minimum at which the reaction has already begun. A doubt at one of them: The path's stretches weren't all joined by saddles' own descents, so it may have a further hump. "}, "a typical energy of reaction": {"r²SCAN+rVV10": 0.68, "r²SCAN": 0.76, "rev-vdW-DF2": 0.78, "PBE0-D3(BJ)": 0.54, "note": "It's over 3 bonds."}}, "methods_agree_on": {"the sign of the lowest energy of reaction": true, "the sign of a typical energy of reaction": true, "the order of the bonds' tops": true, "the order of their energies of reaction": true}, "bonds": [{"cell": 1, "atoms_M_and_X": [4, 6], "chosen_for": "being typical", "outcome": "The path has 2 saddles. ", "over_the_free_gas_and_the_bare_film_eV": {"before the top": {"r²SCAN+rVV10": -0.11, "r²SCAN": 0.0, "rev-vdW-DF2": -0.11, "PBE0-D3(BJ)": -0.14}, "top": {"r²SCAN+rVV10": 2.43, "r²SCAN": 2.53, "rev-vdW-DF2": 2.39, "PBE0-D3(BJ)": 2.42}, "products": {"r²SCAN+rVV10": 0.88, "r²SCAN": 0.95, "rev-vdW-DF2": 1.01, "PBE0-D3(BJ)": 0.77}}, "barrier_eV": {"r²SCAN+rVV10": 2.54, "r²SCAN": 2.53, "rev-vdW-DF2": 2.5, "PBE0-D3(BJ)": 2.56}, "r²SCAN+rVV10": {"zero-point_energies_to_add_eV": {"before the top": 0.06, "top": 0.11, "products": 0.21}, "top's_imaginary_wavenumber_with_the_rest_of_the_film_held_per_cm": 717, "each_step's_start,_saddle_and_end_over_the_path's_start,_at_the_search's_settings,_eV": [[-1.87, 0.66, 0.39], [0.39, 0.44, -0.88]], "bare_film": {"M's_neighbours_Å": "C 1.86, C 1.86, C 1.91, Si 2.40", "X's_neighbours_Å": "H 1.48, C 1.95, Si 2.33, Si 2.40", "angles_at_X_from_M_degrees": [106, 107, 115], "distances_Å": {"M–X": 2.4}, "Bader_charges": {"M": 2.21, "X": 1.09}, "gap_at_Γ_eV": {"r²SCAN+rVV10": 3.16, "PBE0-D3(BJ)": 4.57}}, "before the top": {"distances_Å": {"M–X": 2.4, "M–Y": 4.39, "Y–H": 0.75, "X–H": 4.74}, "Bader_charges": {"M": 2.21, "X": 1.09, "Y": 0.0, "H": -0.01}, "Y's_neighbours_Å": "H 0.75", "gap_at_Γ_eV": {"r²SCAN+rVV10": 3.16, "PBE0-D3(BJ)": 4.57}}, "top": {"distances_Å": {"M–X": 2.9, "M–Y": 1.97, "Y–H": 1.32, "X–H": 2.66}, "Bader_charges": {"M": 2.54, "X": 1.58, "Y": -0.59, "H": -0.54}, "other_bonds_changed": {"made": {"Si(X)–H(Y)": 1, "Si–H(H)": 1}}, "gap_at_Γ_eV": {"r²SCAN+rVV10": 2.5, "PBE0-D3(BJ)": 3.81}}, "products": {"distances_Å": {"M–X": 3.34, "M–Y": 1.49, "Y–H": 2.07, "X–H": 1.48}, "Bader_charges": {"M": 2.74, "X": 1.96, "Y": -0.7, "H": -0.65}, "Y's_neighbours_Å": "Si 1.49", "gap_at_Γ_eV": {"r²SCAN+rVV10": 3.1, "PBE0-D3(BJ)": 4.51}}, "atoms_about_M_at_the_top_Å": "Si(M) 0.00 0.00 0.00; C -1.18 -0.34 1.32; C 0.78 1.64 0.17; C -0.35 -0.75 -1.63; H(Y) 0.71 -1.64 0.83; H -0.81 0.01 2.29; Si 1.58 1.04 1.86; H 1.52 -0.42 2.14; Si -1.78 0.48 -2.00; H(H) -0.01 -2.20 1.77; H -0.99 1.70 -2.07; Si(X) 1.92 -2.17 -0.05; Si -0.60 -2.67 -1.49; Si -1.64 -2.19 1.58; C -1.48 -3.35 0.04; C 1.13 -3.44 -1.22; H 2.57 -2.68 1.19; Si 3.56 -1.14 -1.40; H 0.88 -3.45 2.26; C -1.82 -3.21 3.29; Si -0.77 -4.84 1.05; C 0.59 -4.51 2.35; H 3.35 -4.24 0.47", "rates": {"25 °C": {"log10_prefactor_per_s": 10.6, "log10_rate_once_there_per_s": -32.2, "log10_rate_at_1_bar_per_s": -35.3, "its_range_over_the_methods": [-37.0, -34.7], "free_energy_of_reaction_eV": 1.39}, "400 °C": {"log10_prefactor_per_s": 10.4, "log10_rate_once_there_per_s": -8.6, "log10_rate_at_1_bar_per_s": -12.1, "its_range_over_the_methods": [-12.9, -11.8], "free_energy_of_reaction_eV": 1.9}, "900 °C": {"log10_prefactor_per_s": 10.2, "log10_rate_once_there_per_s": -0.7, "log10_rate_at_1_bar_per_s": -4.2, "its_range_over_the_methods": [-4.7, -4.1], "free_energy_of_reaction_eV": 2.59}}}, "doubts": ["Some of these results are doubtful; see the notes after them."], "notes_on_the_results": {"doubts": ["The path's stretches weren't all joined by saddles' own descents, so it may have a further hump."]}}, {"cell": 1, "atoms_M_and_X": [31, 8], "chosen_for": "being typical", "outcome": "The path has 4 saddles. The lowest minimum before its top is no longer the intact molecule.", "over_the_free_gas_and_the_bare_film_eV": {"before the top": {"r²SCAN+rVV10": 1.81, "r²SCAN": 1.89, "rev-vdW-DF2": 1.87, "PBE0-D3(BJ)": 1.66}, "top": {"r²SCAN+rVV10": 3.97, "r²SCAN": 4.08, "rev-vdW-DF2": 3.92, "PBE0-D3(BJ)": 4.05}, "products": {"r²SCAN+rVV10": 0.24, "r²SCAN": 0.33, "rev-vdW-DF2": 0.33, "PBE0-D3(BJ)": 0.06}}, "barrier_eV": {"r²SCAN+rVV10": 2.16, "r²SCAN": 2.19, "rev-vdW-DF2": 2.05, "PBE0-D3(BJ)": 2.39}, "r²SCAN+rVV10": {"zero-point_energies_to_add_eV": {"before the top": 0.27, "top": 0.16, "products": 0.23}, "top's_imaginary_wavenumber_with_the_rest_of_the_film_held_per_cm": 1079, "each_step's_start,_saddle_and_end_over_the_path's_start,_at_the_search's_settings,_eV": [[0.0, 0.61, -0.52], [-0.52, 1.33, 1.11], [1.11, 1.3, 0.45], [0.45, 1.64, -2.1]], "bare_film": {"M's_neighbours_Å": "C 1.88, C 1.91, C 1.96, Si 2.41", "X's_neighbours_Å": "C 1.85, C 1.89, C 1.89, Si 2.41", "angles_at_X_from_M_degrees": [100, 104, 118], "distances_Å": {"M–X": 2.41}, "Bader_charges": {"M": 2.09, "X": 1.99}, "gap_at_Γ_eV": {"r²SCAN+rVV10": 3.16, "PBE0-D3(BJ)": 4.57}}, "before the top": {"distances_Å": {"M–X": 2.64, "M–Y": 1.51, "Y–H": 2.0, "X–H": 1.51}, "Bader_charges": {"M": 2.72, "X": 2.73, "Y": -0.7, "H": -0.76}, "Y's_neighbours_Å": "Si 1.51", "other_bonds_changed": {"made": {"Si(M)–H(H)": 1}}, "gap_at_Γ_eV": {"r²SCAN+rVV10": 3.1, "PBE0-D3(BJ)": 4.52}}, "top": {"distances_Å": {"M–X": 3.55, "M–Y": 1.49, "Y–H": 2.85, "X–H": 1.5}, "Bader_charges": {"M": 2.7, "X": 2.1, "Y": -0.68, "H": -0.44}, "other_bonds_changed": {"parted": {"Si(X)–C": 1}}, "gap_at_Γ_eV": {"r²SCAN+rVV10": 1.87, "PBE0-D3(BJ)": 3.16}}, "products": {"distances_Å": {"M–X": 3.34, "M–Y": 1.49, "Y–H": 3.57, "X–H": 1.51}, "Bader_charges": {"M": 2.7, "X": 2.72, "Y": -0.69, "H": -0.69}, "Y's_neighbours_Å": "Si 1.49", "gap_at_Γ_eV": {"r²SCAN+rVV10": 3.19, "PBE0-D3(BJ)": 4.61}}, "atoms_about_M_at_the_top_Å": "Si(M) 0.00 0.00 0.00; H(Y) 0.90 0.55 -1.05; C -1.51 1.05 -0.31; C 1.09 0.25 1.53; C -0.44 -1.82 -0.41; H -1.54 1.94 0.34; H 1.10 -0.65 2.16; H -2.45 0.54 -0.14; H 1.68 -1.05 -1.84; Si -0.19 -2.63 1.29; Si -1.26 1.69 -2.07; H -0.53 -1.69 2.38; Si 0.88 -2.27 -1.76; Si 2.88 0.61 1.04; C -0.46 0.54 -3.38; Si(X) 2.29 2.25 -1.51; C 2.72 2.29 0.22; H 2.96 -0.04 -2.08; C -0.20 3.17 -1.80; H(H) 1.24 3.27 -1.84; C 2.83 0.90 -2.61; Si -0.35 3.96 -0.13; Si 1.39 0.95 -3.84; Si 0.42 3.92 -3.41; C 1.17 5.11 0.10; Si 4.17 3.36 -0.52; C 1.54 2.71 -4.39; Si 4.50 1.88 -2.35; Si 2.08 5.81 -1.43; C 1.33 5.53 -3.17", "rates": {"25 °C": {"log10_prefactor_per_s": 14.8, "log10_rate_once_there_per_s": -21.7, "log10_rate_at_1_bar_per_s": -62.1, "its_range_over_the_methods": [-63.9, -61.4], "free_energy_of_reaction_eV": 0.78}, "400 °C": {"log10_prefactor_per_s": 14.1, "log10_rate_once_there_per_s": -2.1, "log10_rate_at_1_bar_per_s": -23.9, "its_range_over_the_methods": [-24.8, -23.6], "free_energy_of_reaction_eV": 1.31}, "900 °C": {"log10_prefactor_per_s": 13.9, "log10_rate_once_there_per_s": 4.6, "log10_rate_at_1_bar_per_s": -11.0, "its_range_over_the_methods": [-11.5, -10.8], "free_energy_of_reaction_eV": 2.02}}}}, {"cell": 2, "atoms_M_and_X": [8, 40], "chosen_for": "low products", "outcome": "The path has one saddle.", "over_the_free_gas_and_the_bare_film_eV": {"before the top": {"r²SCAN+rVV10": 1.15, "r²SCAN": 1.24, "rev-vdW-DF2": 1.21, "PBE0-D3(BJ)": 0.96}, "top": {"r²SCAN+rVV10": 1.94, "r²SCAN": 2.03, "rev-vdW-DF2": 2.02, "PBE0-D3(BJ)": 1.9}, "products": {"r²SCAN+rVV10": -0.83, "r²SCAN": -0.74, "rev-vdW-DF2": -0.63, "PBE0-D3(BJ)": -0.82}}, "barrier_eV": {"r²SCAN+rVV10": 0.79, "r²SCAN": 0.8, "rev-vdW-DF2": 0.81, "PBE0-D3(BJ)": 0.94}, "r²SCAN+rVV10": {"zero-point_energies_to_add_eV": {"before the top": 0.18, "top": 0.13, "products": 0.21}, "top's_imaginary_wavenumber_with_the_rest_of_the_film_held_per_cm": 1110, "bare_film": {"M's_neighbours_Å": "C 1.93, C 1.96, C 1.97, Si 2.49", "X's_neighbours_Å": "H 1.49, C 1.83, C 1.88, Si 2.49", "angles_at_X_from_M_degrees": [96, 107, 119], "distances_Å": {"M–X": 2.49}, "Bader_charges": {"M": 1.84, "X": 2.13}, "gap_at_Γ_eV": {"r²SCAN+rVV10": 3.07, "PBE0-D3(BJ)": 4.47}}, "before the top": {"distances_Å": {"M–X": 2.49, "M–Y": 2.09, "Y–H": 0.75, "X–H": 2.6}, "Bader_charges": {"M": 1.96, "X": 2.1, "Y": 0.02, "H": -0.07}, "Y's_neighbours_Å": "H 0.75", "gap_at_Γ_eV": {"r²SCAN+rVV10": 3.06, "PBE0-D3(BJ)": 4.44}}, "top": {"distances_Å": {"M–X": 2.81, "M–Y": 1.66, "Y–H": 1.05, "X–H": 1.89}, "Bader_charges": {"M": 2.56, "X": 2.17, "Y": -0.37, "H": -0.38}, "other_bonds_changed": {"made": {"Si(M)–H(H)": 1}}, "gap_at_Γ_eV": {"r²SCAN+rVV10": 2.86, "PBE0-D3(BJ)": 4.18}}, "products": {"distances_Å": {"M–X": 3.85, "M–Y": 1.47, "Y–H": 2.13, "X–H": 1.49}, "Bader_charges": {"M": 2.68, "X": 2.72, "Y": -0.68, "H": -0.67}, "Y's_neighbours_Å": "Si 1.47", "gap_at_Γ_eV": {"r²SCAN+rVV10": 3.18, "PBE0-D3(BJ)": 4.58}}, "atoms_about_M_at_the_top_Å": "Si(M) 0.00 0.00 0.00; H(H) 0.73 -1.05 -0.96; H(Y) 0.91 -0.11 -1.38; C 1.55 0.49 1.02; C -1.27 1.10 -0.96; C -1.21 -0.06 1.54; Si 0.35 0.45 2.51; H -0.23 -1.27 -2.28; Si -2.29 1.27 0.69; Si(X) 0.66 -2.73 -0.11; Si -2.38 -0.15 -1.81; Si 2.66 -1.05 1.05; C -1.27 -1.60 -2.32; H 2.03 2.26 -1.00; H 2.21 0.63 -2.25; H 0.18 0.86 -3.18; Si -0.64 1.94 -2.60; H 3.14 -1.18 -0.35; C 1.73 -2.62 1.36; H 1.49 -2.96 -1.33; Si -1.95 -2.85 -0.96; H 2.32 -0.99 -2.75; C -0.75 -3.94 -0.06; C 2.86 -0.05 -2.82; H 2.45 -3.45 1.39; H 0.83 -4.28 -2.43", "rates": {"25 °C": {"log10_prefactor_per_s": 13.5, "log10_rate_once_there_per_s": 0.2, "log10_rate_at_1_bar_per_s": -27.4, "its_range_over_the_methods": [-29.0, -26.7], "free_energy_of_reaction_eV": -0.31}, "400 °C": {"log10_prefactor_per_s": 13.0, "log10_rate_once_there_per_s": 7.1, "log10_rate_at_1_bar_per_s": -8.6, "its_range_over_the_methods": [-9.3, -8.3], "free_energy_of_reaction_eV": 0.19}, "900 °C": {"log10_prefactor_per_s": 12.8, "log10_rate_once_there_per_s": 9.4, "log10_rate_at_1_bar_per_s": -2.2, "its_range_over_the_methods": [-2.7, -2.1], "free_energy_of_reaction_eV": 0.87}}}}, {"cell": 3, "atoms_M_and_X": [10, 2], "chosen_for": "a low top", "outcome": "The path has 2 saddles. The products' lowest form is 0.60 eV under the path's own end.", "over_the_free_gas_and_the_bare_film_eV": {"before the top": {"r²SCAN+rVV10": -0.11, "r²SCAN": -0.01, "rev-vdW-DF2": -0.12, "PBE0-D3(BJ)": -0.13}, "top": {"r²SCAN+rVV10": 1.97, "r²SCAN": 2.07, "rev-vdW-DF2": 1.99, "PBE0-D3(BJ)": 1.93}, "products": {"r²SCAN+rVV10": 0.33, "r²SCAN": 0.39, "rev-vdW-DF2": 0.51, "PBE0-D3(BJ)": 0.15}}, "barrier_eV": {"r²SCAN+rVV10": 2.08, "r²SCAN": 2.09, "rev-vdW-DF2": 2.11, "PBE0-D3(BJ)": 2.06}, "r²SCAN+rVV10": {"zero-point_energies_to_add_eV": {"before the top": 0.04, "top": 0.1, "products": 0.23}, "top's_imaginary_wavenumber_with_the_rest_of_the_film_held_per_cm": 1004, "each_step's_start,_saddle_and_end_over_the_path's_start,_at_the_search's_settings,_eV": [[0.0, 2.07, 1.49], [1.49, 1.56, 1.03]], "bare_film": {"M's_neighbours_Å": "C 1.85, C 1.88, C 1.88, Si 2.40", "X's_neighbours_Å": "C 1.89, C 1.89, C 1.98, Si 2.40", "angles_at_X_from_M_degrees": [96, 101, 118], "distances_Å": {"M–X": 2.4}, "Bader_charges": {"M": 2.12, "X": 2.0}, "gap_at_Γ_eV": {"r²SCAN+rVV10": 2.92, "PBE0-D3(BJ)": 4.32}}, "before the top": {"distances_Å": {"M–X": 2.4, "M–Y": 5.34, "Y–H": 0.75, "X–H": 5.69}, "Bader_charges": {"M": 2.07, "X": 2.01, "Y": 0.0, "H": 0.0}, "Y's_neighbours_Å": "H 0.75", "gap_at_Γ_eV": {"r²SCAN+rVV10": 2.92, "PBE0-D3(BJ)": 4.32}}, "top": {"distances_Å": {"M–X": 2.79, "M–Y": 1.77, "Y–H": 1.22, "X–H": 2.3}, "Bader_charges": {"M": 2.53, "X": 2.56, "Y": -0.59, "H": -0.46}, "other_bonds_changed": {"made": {"Si(X)–H(Y)": 1}}, "gap_at_Γ_eV": {"r²SCAN+rVV10": 2.84, "PBE0-D3(BJ)": 4.24}}, "products": {"distances_Å": {"M–X": 3.5, "M–Y": 1.48, "Y–H": 3.93, "X–H": 1.47}, "Bader_charges": {"M": 2.77, "X": 2.7, "Y": -0.69, "H": -0.68}, "Y's_neighbours_Å": "Si 1.48", "gap_at_Γ_eV": {"r²SCAN+rVV10": 2.98, "PBE0-D3(BJ)": 4.39}}, "atoms_about_M_at_the_top_Å": "Si(M) 0.00 0.00 0.00; H(Y) -0.22 -0.24 -1.74; C -1.36 -0.02 1.20; C 0.64 -1.73 -0.18; C 1.39 1.11 0.53; H 1.59 -1.60 -0.72; H 1.06 2.15 0.66; H 2.23 1.11 -0.19; H(H) 0.01 -1.24 -2.40; H -0.54 2.42 -1.09; Si(X) -1.86 0.05 -2.08; Si -0.65 -2.52 -1.37; Si 1.10 -2.28 1.58; C -2.99 1.25 -1.06; C -2.33 -1.72 -2.01; Si -1.98 2.82 -1.14; H -0.26 1.09 -3.58; C -1.22 0.60 -3.75; H 2.28 -1.77 -2.92; C 0.25 -3.70 -2.71; Si 2.12 -3.24 -2.73; H -1.85 1.36 -4.22; H 1.48 -1.20 -4.47; Si -0.82 -0.60 -5.18; H -3.89 0.67 -4.08", "rates": {"25 °C": {"log10_prefactor_per_s": 10.0, "log10_rate_once_there_per_s": -25.1, "log10_rate_at_1_bar_per_s": -27.5, "its_range_over_the_methods": [-29.3, -26.8], "free_energy_of_reaction_eV": 0.87}, "400 °C": {"log10_prefactor_per_s": 9.7, "log10_rate_once_there_per_s": -5.8, "log10_rate_at_1_bar_per_s": -8.7, "its_range_over_the_methods": [-9.5, -8.4], "free_energy_of_reaction_eV": 1.38}, "900 °C": {"log10_prefactor_per_s": 9.5, "log10_rate_once_there_per_s": 0.6, "log10_rate_at_1_bar_per_s": -2.3, "its_range_over_the_methods": [-2.8, -2.1], "free_energy_of_reaction_eV": 2.08}}}}, {"cell": 5, "atoms_M_and_X": [5, 35], "chosen_for": "a low top", "outcome": "The path has one saddle.", "over_the_free_gas_and_the_bare_film_eV": {"before the top": {"r²SCAN+rVV10": 0.12, "r²SCAN": 0.22, "rev-vdW-DF2": 0.15, "PBE0-D3(BJ)": 0.05}, "top": {"r²SCAN+rVV10": 1.55, "r²SCAN": 1.65, "rev-vdW-DF2": 1.58, "PBE0-D3(BJ)": 1.56}, "products": {"r²SCAN+rVV10": 0.05, "r²SCAN": 0.14, "rev-vdW-DF2": 0.2, "PBE0-D3(BJ)": 0.1}}, "barrier_eV": {"r²SCAN+rVV10": 1.43, "r²SCAN": 1.43, "rev-vdW-DF2": 1.44, "PBE0-D3(BJ)": 1.51}, "r²SCAN+rVV10": {"zero-point_energies_to_add_eV": {"before the top": 0.1, "top": 0.08, "products": 0.17}, "top's_imaginary_wavenumber_with_the_rest_of_the_film_held_per_cm": 910, "bare_film": {"M's_neighbours_Å": "C 1.88, C 1.88, Si 2.29, Si 2.31", "X's_neighbours_Å": "H 1.49, C 1.98, C 2.01, Si 2.29", "angles_at_X_from_M_degrees": [94, 107, 116], "distances_Å": {"M–X": 2.29}, "Bader_charges": {"M": 1.54, "X": 1.61}, "gap_at_Γ_eV": {"r²SCAN+rVV10": 2.84, "PBE0-D3(BJ)": 4.35}}, "before the top": {"distances_Å": {"M–X": 2.29, "M–Y": 4.06, "Y–H": 0.75, "X–H": 3.05}, "Bader_charges": {"M": 1.64, "X": 1.65, "Y": -0.02, "H": 0.01}, "Y's_neighbours_Å": "H 0.75", "gap_at_Γ_eV": {"r²SCAN+rVV10": 2.89, "PBE0-D3(BJ)": 4.38}}, "top": {"distances_Å": {"M–X": 2.48, "M–Y": 1.94, "Y–H": 1.06, "X–H": 1.61}, "Bader_charges": {"M": 1.44, "X": 2.19, "Y": -0.16, "H": -0.39}, "other_bonds_changed": {"made": {"Si(X)–H(Y)": 1}}, "gap_at_Γ_eV": {"r²SCAN+rVV10": 2.83, "PBE0-D3(BJ)": 4.34}}, "products": {"distances_Å": {"M–X": 3.16, "M–Y": 1.51, "Y–H": 2.51, "X–H": 1.49}, "Bader_charges": {"M": 1.72, "X": 2.57, "Y": -0.72, "H": -0.65}, "Y's_neighbours_Å": "Si 1.51, Si 1.72", "other_bonds_changed": {"made": {"Si(X)–H(Y)": 1}}, "gap_at_Γ_eV": {"r²SCAN+rVV10": 3.33, "PBE0-D3(BJ)": 4.81}}, "atoms_about_M_at_the_top_Å": "Si(M) 0.00 0.00 0.00; C 0.08 0.15 1.87; C -0.23 1.63 -0.92; H(Y) 0.84 -1.51 -0.87; Si -1.75 -1.48 -0.34; H -0.91 -0.10 2.28; Si(X) 2.26 -0.99 -0.23; H 0.30 -1.46 -2.23; H(H) 1.62 -2.21 -1.07; Si -1.58 2.51 0.22; Si 0.44 1.87 2.30; C 1.85 -2.15 1.39; H 2.63 1.50 1.17; C -0.88 -3.12 -0.29; C 2.65 -0.18 -2.06; H -0.31 -3.11 -1.24; Si -0.83 -1.27 -3.17; Si 0.49 -3.43 0.99; H 3.61 -0.55 0.31; H 3.41 -0.93 -2.37; H 1.18 -4.58 0.33; H 2.32 -2.48 -3.66; H 3.90 -3.20 -0.58", "rates": {"25 °C": {"log10_prefactor_per_s": 12.7, "log10_rate_once_there_per_s": -11.4, "log10_rate_at_1_bar_per_s": -19.9, "its_range_over_the_methods": [-21.7, -19.9], "free_energy_of_reaction_eV": 0.53}, "400 °C": {"log10_prefactor_per_s": 12.2, "log10_rate_once_there_per_s": 1.5, "log10_rate_at_1_bar_per_s": -5.2, "its_range_over_the_methods": [-6.0, -5.2], "free_energy_of_reaction_eV": 1.02}, "900 °C": {"log10_prefactor_per_s": 11.9, "log10_rate_once_there_per_s": 5.8, "log10_rate_at_1_bar_per_s": -0.2, "its_range_over_the_methods": [-0.6, -0.2], "free_energy_of_reaction_eV": 1.68}}}}, {"cell": 5, "atoms_M_and_X": [20, 34], "chosen_for": "being typical", "outcome": "The path has one saddle. The barrier counts from another minimum of the molecule's, which lies 0.15 eV under the path's start. That minimum was found close by in another search, which may not be among these runs. The products' lowest form is 1.09 eV under the path's own end. M and X are still bonded at the path's end, so any barrier to their parting isn't included.", "over_the_free_gas_and_the_bare_film_eV": {"top": {"r²SCAN+rVV10": 2.57, "r²SCAN": 2.68, "rev-vdW-DF2": 2.55, "PBE0-D3(BJ)": 2.59}, "products": {"r²SCAN+rVV10": 0.92, "r²SCAN": 1.0, "rev-vdW-DF2": 1.02, "PBE0-D3(BJ)": 0.79}}, "barrier_eV": {"r²SCAN+rVV10": 2.61, "r²SCAN": 2.62, "rev-vdW-DF2": 2.57, "PBE0-D3(BJ)": 2.67}, "r²SCAN+rVV10": {"zero-point_energies_to_add_eV": {"before the top": 0.08, "top": 0.1, "products": 0.21}, "top's_imaginary_wavenumber_with_the_rest_of_the_film_held_per_cm": 911, "bare_film": {"M's_neighbours_Å": "C 1.86, C 1.88, Si 2.28, Si 2.39", "X's_neighbours_Å": "C 1.86, C 1.92, C 1.93, Si 2.28", "angles_at_X_from_M_degrees": [103, 112, 117], "distances_Å": {"M–X": 2.28}, "Bader_charges": {"M": 1.65, "X": 1.74}, "gap_at_Γ_eV": {"r²SCAN+rVV10": 2.84, "PBE0-D3(BJ)": 4.35}}, "before the top": {"distances_Å": {"M–X": 2.28, "M–Y": 5.64, "Y–H": 0.75, "X–H": 5.56}, "Bader_charges": {"M": 1.56, "X": 1.84, "Y": 0.0, "H": -0.01}, "Y's_neighbours_Å": "H 0.75", "gap_at_Γ_eV": {"r²SCAN+rVV10": 2.84, "PBE0-D3(BJ)": 4.35}}, "top": {"distances_Å": {"M–X": 2.56, "M–Y": 1.66, "Y–H": 1.31, "X–H": 1.72}, "Bader_charges": {"M": 2.13, "X": 2.5, "Y": -0.49, "H": -0.7}, "other_bonds_changed": {"made": {"Si(M)–H(H)": 1}}, "gap_at_Γ_eV": {"r²SCAN+rVV10": 2.33, "PBE0-D3(BJ)": 3.76}}, "products": {"distances_Å": {"M–X": 3.22, "M–Y": 1.49, "Y–H": 3.41, "X–H": 1.47}, "Bader_charges": {"M": 2.17, "X": 2.7, "Y": -0.67, "H": -0.7}, "Y's_neighbours_Å": "Si 1.49", "gap_at_Γ_eV": {"r²SCAN+rVV10": 2.87, "PBE0-D3(BJ)": 4.38}}, "atoms_about_M_at_the_top_Å": "Si(M) 0.00 0.00 0.00; H(H) 0.29 0.00 1.54; H(Y) -0.20 1.16 1.17; C -1.87 -0.34 0.13; C 0.34 -1.38 -1.27; H -0.24 -1.04 -2.16; Si 1.96 1.22 -0.80; H -2.01 -1.34 0.55; H -2.33 -0.36 -0.86; H -2.40 0.38 0.76; Si(X) 0.88 -1.60 1.79; H -0.08 -2.37 -1.05; H 1.59 1.69 1.75; H -2.07 1.85 -0.95; H -0.69 -3.14 0.47; C -0.28 -3.08 1.48; H -0.95 3.37 1.10; C 2.79 -1.68 1.86; H -1.13 -2.90 2.15; C 0.80 -1.03 3.55; H 1.53 -3.50 0.11; H -0.34 1.48 3.51; C 2.29 2.50 2.00; Si -0.44 0.18 4.22; Si 2.69 -0.86 3.55; Si 1.19 -2.71 4.38", "rates": {"25 °C": {"log10_prefactor_per_s": 11.8, "log10_rate_at_1_bar_per_s": -37.6, "its_range_over_the_methods": [-39.3, -37.1], "free_energy_of_reaction_eV": 1.44}, "400 °C": {"log10_prefactor_per_s": 11.5, "log10_rate_at_1_bar_per_s": -13.0, "its_range_over_the_methods": [-13.8, -12.8], "free_energy_of_reaction_eV": 1.94}, "900 °C": {"log10_prefactor_per_s": 11.2, "log10_rate_at_1_bar_per_s": -4.7, "its_range_over_the_methods": [-5.1, -4.6], "free_energy_of_reaction_eV": 2.63}}}}], "run_times": ["r²SCAN+rVV10 relaxation of the film alone, in VASP, 5 runs (144 atoms): 176 to 213 s each on 16 vCPUs (AMD EPYC, Intel Xeon).", "a search for the reaction's paths with the learned potential PET-MAD and D3(BJ), 5 runs (146 atoms): 2,101 to 4,818 s each on 8 vCPUs (AMD EPYC, Intel Xeon).", "r²SCAN+rVV10 search for the saddle and its two sides, in VASP, with the learned potential PET-MAD choosing the steps, 6 runs (146 atoms): 1,237 to 13,181 s each on 16 vCPUs (AMD EPYC, Intel Xeon).", "r²SCAN+rVV10 relaxation of the products, in VASP, with the learned potential PET-MAD choosing the steps, 6 runs (146 atoms): 146 to 348 s each on 16 vCPUs (AMD EPYC, Intel Xeon).", "single points in r²SCAN+rVV10, then rev-vdW-DF2, then r²SCAN, then PBE0-D3(BJ), in VASP, 23 runs (2 to 146 atoms): 162 to 1,311 s each on 16 vCPUs (AMD EPYC, Intel Xeon).", "r²SCAN+rVV10 vibrations of the reacting atoms, by finite differences, in VASP, 24 runs (144 to 146 atoms): 484 to 1,656 s each on 16 vCPUs (AMD EPYC, Intel Xeon).", "r²SCAN+rVV10 single points with no spin, opposed spins and as a triplet, in VASP, 12 runs (146 atoms): 346 to 707 s each on 16 vCPUs (AMD EPYC, Intel Xeon).", "r²SCAN+rVV10 relaxation of the film once the gas is taken out, in VASP, with the learned potential PET-MAD choosing the steps, 6 runs (144 atoms): 161 to 334 s each on 16 vCPUs (AMD EPYC, Intel Xeon).", "r²SCAN+rVV10 relaxation and vibrations of the free gas, in VASP (2 atoms): 198 s on 16 vCPUs (AMD EPYC)."]}